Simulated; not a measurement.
{"formula": "CuAs2O4", "space_group": "P4_2/mbc", "property": "band gap and magnetic moments under pressure", "method": {"name": "r²SCAN, from cells of slightly less and more volume with the shape and atoms relaxed, at 0 K", "program": "dft", "known_error": "In our tests of r²SCAN on nine mostly stiff crystals without moments, the gap's dE/d ln V was on average 1.0 eV from the measured one and its dE/dP 7 meV per GPa, though a soft crystal's error per GPa can be many times that, and those tests say nothing of a magnet's slopes."}, "notes": ["The remaining notes are on the crystal's structure and ground state.", "r²SCAN can choose the wrong magnetic order, or give one to a crystal that really has none."], "caution": "Some of these results are doubtful; see the notes after them.", "values": {"gap_slope_with_pressure_meV_per_GPa": 25.4, "gap_slope_with_log_volume_eV": -0.76, "least_direct_gap_slope_with_log_volume_eV": null, "log_moment_slope_with_log_volume": 0.04, "hydrostatic_bulk_modulus_GPa": 29.8}, "structure": {"cell": {"a": 8.683, "c": 5.543}, "sites": [["Cu", "4d", 0, 0.5, 0.25], ["As", "8h", 0.1587, 0.2035, 0], ["O", "8g", 0.2047, 0.7047, 0.25], ["O", "8h", 0.1222, 0.4039, 0]], "relaxed_in": "r²SCAN", "starting_structure": "a measured one from the Crystallography Open Database"}, "ground_state": {"method": "r²SCAN", "program": "dft", "energy_above_hull_meV_per_atom": 0, "band_gap_eV": 1.63, "magnetic_order": "ferromagnetic"}, "notes_on_the_results": {"notes": ["With 2% less and more volume (steps of 0.02 in ln V), and the shape and atoms relaxed, in the same magnetic order, the pressure changes by +0.65 and −0.54 GPa, which is a bulk modulus of 29.8 GPa. Each 1% of volume changes a by 0.46% and c by 0.08%.", "The r²SCAN gap changes by +16 meV when squeezed and by −15 meV when stretched, so dE/d ln V is −0.76 eV and dE/dP is 25.4 meV per GPa.", "The least direct gap changes by −22 meV when squeezed and by −36 meV when stretched. Those make no single slope. The squeezed side alone gives a dE/d ln V of 1.10 eV and the stretched side −1.80, and neither counts as a result.", "The integral of the spin density's size, which is 0.16 μB per atom, changes by −0.07% when squeezed and by +0.07% when stretched, so d ln m/d ln V is 0.04. The net moment doesn't change.", "A slope of under 1 eV in the volume is within the method's error, so even its sign is unsure.", "The remaining notes are on the crystal's structure and ground state.", "Without a U, the gap in r²SCAN of a compound with moments on an open d shell can be several times too narrow."]}, "run_times": {"this_property": ["r²SCAN relaxation in a fixed cell, 5 runs (28 atoms, 90 k-points, spin-polarised): from 21 s (1 step) to 58 s (5 steps) on 16 vCPUs (AMD EPYC), summing to 3.3 min.", "r²SCAN single point with band energies, 3 runs (28 atoms, 90 k-points, bands at 31 k-points, spin-polarised): 27 to 28 s each on 16 vCPUs (AMD EPYC), summing to 82 s.", "Together these used 75 vCPU-minutes."]}}